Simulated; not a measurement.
{"formula": "TiPt6Al", "space_group": "P4/mmm", "property": "optical response and colour of a metal", "method": {"name": "r²SCAN", "program": "dft", "known_error": "In our tests on 21 metals, its reflectance near 633 nm missed the measured one by 4 percentage points in the median, but by 19 to 28 in copper, TiN and AuAl₂, and in an earlier test by 38 in VN."}, "notes": ["The spectrum is that of independent particles, without local fields or spin–orbit coupling. The free electrons' damping isn't calculated, but taken as 0.1 eV. The transitions between bands are smeared by 0.1 eV, and their lifetimes, which would smooth peaks and dips, are left out.", "A reflectance is a flat surface's at normal incidence, and the colour is that of its mirror reflection in daylight. They and ε are means over polarisations. The film is free-standing and has that mean ε, and the sunlight is AM1.5G. The sphere is far smaller than the wavelength, and a value for a range is a mean over photon energy.", "The lowest plasmon is taken as the first energy at which ε₁ rises through zero with an ε₂ under 2, or under 5 if that zero is sharp. The strongest peak of energy loss can lie far higher. Over 8 eV ε₁ often grazes zero, so the plasmon can be many eV wide, and another zero could have counted. Its energy hasn't been tested against measurement."], "values": {"unscreened_plasma_energy_of_free_electrons_eV": 3.43, "polarisation_of_plasmon_and_onset": "none, as they are those of the mean ε", "lowest_plasmon_eV": 21.9, "interband_onset_eV": null, "reflectance_percent": {"450 nm": 68, "550 nm": 62, "633 nm": 59, "650 nm": 58}, "permittivity_at_633_nm": {"ε1": 13, "ε2": 36}, "interband_ε2": {"0.5 eV": 15, "0.75 eV": 32, "1 eV": 34, "1.25 eV": 41, "1.5 eV": 39, "2 eV": 35, "3 eV": 22, "5 eV": 5.8}, "colour_CIELAB": {"L*": 83, "a*": -1, "b*": -4, "C*": 4}, "sunlight_absorbed_by_an_opaque_piece_percent": 39, "daylight_through_a_10_nm_film_percent": 10, "width_of_hyperbolic_range_eV": 0.0, "absorption_of_a_small_sphere_in_water_um2_per_um3": {"400 to 700 nm": 7.8, "700 to 1350 nm": 2.7}, "mean_interband_ε2_from_800_to_2500_nm": 34}, "structure": {"cell": {"a": 3.907, "c": 7.798}, "sites": [["Ti", "1a", 0, 0, 0], ["Pt", "1c", 0.5, 0.5, 0], ["Pt", "1d", 0.5, 0.5, 0.5], ["Pt", "4i", 0, 0.5, 0.2481], ["Al", "1b", 0, 0, 0.5]], "relaxed_in": "r²SCAN", "starting_structure": "a calculated one from the Alexandria database"}, "ground_state": {"method": "r²SCAN", "program": "dft", "energy_above_hull_meV_per_atom": 0, "magnetic_order": "none"}, "notes_on_the_results": {"notes": ["The free electrons' plasma energy is 3.43 eV (3.4 across c and 3.5 along c). The mean ε₁ first rises through zero at 0.47 eV, but with an ε₂ of 25 that is too damped to count as a plasmon. The lowest zero that is sharp, or has little loss, is the plasmon at 21.90 eV.", "Up to 8 eV, the mean ε₂ of the transitions between bands has local peaks of 43 at 1.4 eV and 41 at 2.3 eV. It is already over 1 at 0.3 eV, the lowest energy that is looked at, so no onset is given. A clear window, in which it stays under 1 just above the plasmon, is looked for only where the plasmon lies under 5 eV.", "The absorption of a small sphere of it in water has no strong, clear peak between 0.5 and 5 eV, but rises to 92 μm² per μm³ by 5 eV. The sphere's plasmon needs ε₁ near −3.5 and a small ε₂."]}, "run_times": {"this_property": ["r²SCAN single point with independent-particle optics (8 atoms, 486 k-points, 134 bands, k·p interpolation between the k-points): 98 s on 4 vCPUs (AMD EPYC)."]}}